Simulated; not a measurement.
{"formula": "SnCl4·8H2O", "space_group": "C2/c", "property": "refractive index and optical absorption", "method": {"name": "r²SCAN+rVV10 by independent particles, moved to HSE06's gap, without excitons, local fields, phonons or spin–orbit coupling", "program": "dft", "known_error": "In our tests on three crystals of molecules or rare-gas atoms the refractive index was 6 to 9% too high, partly because their relaxed cells are denser than the measured ones."}, "notes": ["The onsets rest on HSE06's gap, which is too narrow in such crystals, and leave out excitons, which lower a real edge and so take back much of that error, or reverse it. In our two tests, that gap lay 0.3 and 0.4 eV above the measured edge of absorption.", "The remaining notes are on the crystal's structure and ground state.", "In a crystal of molecules, the gap in r²SCAN+rVV10 was typically 35 to 45% narrower than by G₀W₀ in our tests."], "values": {"refractive_index_at_long_wavelengths": 1.59, "electronic_permittivity": 2.52, "refractive_index_at_589_nm": 1.6, "refractive_index_at_589_nm_by_polarisation": {"along b": 1.59, "at 16° from c": 1.6, "at 15° from a": 1.62}, "birefringence_at_long_wavelengths": 0.029, "birefringence_at_589_nm": 0.031, "abbe_number": 47, "onset_of_direct_absorption_at_1_per_μm_eV": 5.28, "onset_above_band_gap_eV": 0.25, "onset_of_direct_absorption_at_10_per_μm_eV": 5.58, "direct_absorption_at_589_nm_per_μm": 0, "efficiency_of_an_ideal_solar_cell_0.5_μm_thick_by_direct_absorption_percent": 0.0}, "structure": {"cell": {"a": 15.403, "b": 7.899, "c": 12.251, "beta": 120.65}, "sites": [["Sn", "4e", 0, 0.1258, 0.25], ["O", "8f", 0.0033, 0.0635, 0.6311], ["O", "8f", 0.1114, 0.3249, 0.9169], ["O", "8f", 0.173, 0.1145, 0.645], ["O", "8f", 0.2497, 0.3055, 0.8484], ["H", "8f", 0.0378, 0.169, 0.8828], ["H", "8f", 0.0681, 0.0886, 0.632], ["H", "8f", 0.0805, 0.436, 0.9041], ["H", "8f", 0.1579, 0.3277, 0.8831], ["H", "8f", 0.174, 0.1677, 0.5744], ["H", "8f", 0.2103, 0.1901, 0.7201], ["H", "8f", 0.1964, 0.2516, 0.0764], ["H", "8f", 0.2228, 0.0831, 0.1552], ["Cl", "8f", 0.0147, 0.3358, 0.116], ["Cl", "8f", 0.1805, 0.0963, 0.3822]], "relaxed_in": "r²SCAN+rVV10", "starting_structure": "a measured one from the Crystallography Open Database"}, "ground_state": {"method": "r²SCAN+rVV10", "program": "dft", "energy_above_hull_meV_per_atom": 0, "magnetic_order": "none"}, "notes_on_the_results": {"notes": ["Every transition is moved up by 0.95 eV, which makes the least direct gap 5.12 eV, as in HSE06. The band gap in HSE06 is 5.03 eV, and without phonons nothing is absorbed between the two.", "The transition across r²SCAN+rVV10's least direct gap, at Γ, is weak: its Kane energy 2|p|²/m is 0.04 eV, as a mean over polarisations. The first transition at that point whose mean Kane energy is 1 eV or more lies 0.17 eV higher.", "The polarisations' onsets lie close together: their spread, from where one reaches 1 per μm to where all do, is 0.05 eV.", "Up to 12 eV, the mean ε₂, smoothed by 0.1 eV, has peaks of 0.81 at 5.9 eV, 1.4 at 8.2 eV and 3.0 at 10.4 eV.", "The remaining notes are on the crystal's structure and ground state.", "Its volume ends 7% smaller than in the measured structure from which it began. The calculation leaves out thermal and zero-point expansion."]}, "run_times": {"this_property": ["HSE06 single point with band energies (58 atoms, 12 k-points, bands at 4 k-points): 56 s on 16 vCPUs (Intel Xeon).", "r²SCAN+rVV10 single point with independent-particle optics (58 atoms, 30 k-points, 255 bands, k·p interpolation between the k-points): 70 s on 16 vCPUs (Intel Xeon).", "r²SCAN+rVV10 single point with independent-particle optics (58 atoms, 30 k-points, 1 k-point for the optics, 91 empty bands): 44 s on 16 vCPUs (Intel Xeon).", "Together these used 45 vCPU-minutes."]}}